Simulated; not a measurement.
{"formula": "Li2AgPb", "space_group": "F-43m", "property": "electron–phonon coupling and superconductivity", "method": {"name": "Harmonic phonons and their coupling to the electrons by linear response in r²SCAN, without spin–orbit coupling, and then the isotropic Eliashberg equations, with an assumed μ* of 0.13, the conventional value (arXiv:cond-mat/9604124), which we take at the phonons' root mean square energy", "program": "dft", "known_error": "In our tests on 39 superconductors it gave 0.3 to 5.5 times the measured transition temperature, and typically 1.3 times, on 20 its λ was typically 1.5 times the value inferred from experiment, and a few metals that hardly superconduct, or don't, got transitions of up to 12 K."}, "notes": ["The mesh of phonons stands for a supercell 14 Å wide. The electrons' smearing of 0.4 eV, with which the phonons were calculated, can hide a weak charge-density wave. For the sums over the Fermi surface, the phonons and their coupling were interpolated onto a much denser mesh.", "Spin–orbit coupling is left out, which may matter with Pb.", "Our own script gets the gap at 0 K, which is Δ and not 2Δ, from the isotropic transition by Mitrović's fit, the coherence length from that gap, and the penetration depth from λ and the plasma energy, as means over directions for a crystal without defects."], "caution": "Some of these results are doubtful; see the notes after them.", "values": {"electron_phonon_coupling_lambda": 0.47, "lambda_by_the_element_that_moves": {"Li": 0.12, "Ag": 0.15, "Pb": 0.2}, "three_lowest_branches_share_of_lambda_percent": 57, "most_strongly_coupled_share_of_the_zone_that_gives_half_of_lambda_percent": 39, "superconducting_temperature_K": 0.4, "superconducting_temperature_at_other_mu_star_K": {"0.10": 0.74, "0.16": 0.19}, "superconducting_temperature_anisotropic_K": 0.41, "superconducting_temperature_by_mcmillans_formula_K": 0.53, "superconducting_temperature_by_allen_and_dynes_formula_K": 0.54, "superconducting_gap_meV": 0.061, "london_penetration_depth_nm": 37, "coherence_length_nm": 2500, "sommerfeld_coefficient_with_phonon_enhancement_mJ_per_K2_per_mol_of_formula_units": 3.6, "states_of_both_spins_at_fermi_level_per_eV_per_atom": 0.26, "plasma_energy_eV": 6.4, "root_mean_square_fermi_speed_1e6_m_per_s": 1.06, "coupling_weighted_logarithmic_mean_phonon_energy_meV": 9.0, "coupling_weighted_root_mean_square_phonon_energy_meV": 17, "lambda_times_mean_square_phonon_energy_meV2": 140, "phonon_energy_below_which_half_of_lambda_lies_meV": 7.5, "highest_phonon_energy_meV": 40}, "structure": {"cell": {"a": 6.69}, "sites": [["Li", "4a", 0, 0, 0], ["Li", "4c", 0.25, 0.25, 0.25], ["Ag", "4b", 0.5, 0.5, 0.5], ["Pb", "4d", 0.75, 0.75, 0.75]], "relaxed_in": "r²SCAN", "starting_structure": "a measured one from the Crystallography Open Database"}, "ground_state": {"method": "r²SCAN", "program": "dft", "energy_above_hull_meV_per_atom": 0, "magnetic_order": "none"}, "notes_on_the_results": {"notes": ["The anisotropic transition temperature is from equations that let the gap vary over the Fermi surface, and follow the density of states away from the Fermi level. At a quarter of that temperature, the middle 90% of the states at the Fermi level have gaps of 0.055 to 0.067 meV, a spread of 19% of their mean. With a transition under 1 K, that spread is unsure, and isn't among the values.", "With an eighth of the points on the mesh for the Fermi surface, λ comes out within 1%, and the transition within 0.1 K. The full mesh's density of states is within 3% of the converged one. The phonons' own mesh wasn't refined. The phonons were calculated directly at none of the wavevectors that would double the primitive cell, so an instability there could be missed.", "The remaining notes are on the crystal's structure and ground state.", "Learned potentials relaxed some other structures of this formula and put them higher, and DFT didn't calculate them, so one may still be lower."]}, "run_times": {"this_property": ["r²SCAN single point (4 atoms, 5×5×5 k-mesh): 4 s on 4 vCPUs (Intel Xeon).", "r²SCAN relaxation, 2 runs (4 atoms, 2 steps): 9 s (8×8×8 k-mesh) and 9 s (14×14×14 k-mesh) on 4 vCPUs (Intel Xeon).", "r²SCAN DFPT electron–phonon coupling with its ground state, Boltzmann resistivity and Eliashberg equations (4 atoms, 9×9×9 k-mesh, 3×3×3 q-mesh, 26×26×26 fine k- and q-mesh): 4.3 min on 16 vCPUs (Intel Xeon).", "Together these used 70 vCPU-minutes."]}}